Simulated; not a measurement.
{"formula": "Y3Cu3Sb4", "space_group": "I-43d", "property": "large polarons", "method": {"name": "r²SCAN, by Fröhlich's model and Feynman's solution of it, from the band masses, the Born charges and the vibrations at Γ", "program": "dft", "known_error": "In our tests on six simple semiconductors and halides, the electrons' coupling lay within 20% of the value that follows from measurements in five (listed by Devreese, arXiv:cond-mat/0004497) and was half of it in CuCl (whose measured phonon we took from memory), and holes, edges of d or f bands and compounds of Pb, Bi or Po weren't tested."}, "notes": ["Spin–orbit coupling is left out. Where an edge is made of the levels of Sb, other than s levels, it can change that carrier's mass severalfold, and the other values change with the mass.", "Masses are in electron masses, at the polar phonons' energy from each band edge, and α is the Fröhlich coupling. The model leaves out short-range forces, which can trap a carrier whatever its α.", "Here k is in the reciprocal vectors of the cell that is given."], "caution": "Some of these results are doubtful; see the notes after them.", "structure": {"cell": {"a": 9.569}, "sites": [["Y", "12a", 0.375, 0, 0.25], ["Cu", "12b", 0.875, 0, 0.25], ["Sb", "16c", 0.0782, 0.0782, 0.0782]], "relaxed_in": "r²SCAN", "starting_structure": "a calculated one from the Materials Project"}, "values": {"electron_frohlich_coupling": 0.163, "electron_polaron_binding_meV": 2.9, "electron_polaron_mass_m_e": 0.26, "hole_frohlich_coupling": 0.268, "hole_polaron_binding_meV": 4.8, "hole_polaron_mass_m_e": 0.8, "mean_longitudinal_polar_phonon_meV": 18}, "ground_state": {"method": "r²SCAN", "program": "dft", "energy_above_hull_meV_per_atom": 8, "magnetic_order": "none"}, "notes_on_the_results": {"notes": ["ε∞ is 22.57 and ε₀ is 30.6, and 1/ε∞ − 1/ε₀, as a mean over directions, is 0.0116. The longitudinal polar modes that screen most lie between 11 and 23 meV.", "Electrons, at Γ: the conductivity mass is 0.26, and α uses ⟨√m⟩² = 0.26, over 2 bands. Summed over the polar modes, α is 0.16, and with a mean phonon of 18 meV the length √(ħ/2mω) is 28.9 Å. The polaron is bound by 2.9 meV, and its mass is 0.26.", "Holes, at a point near k = (0.22, 0.03, 0): the conductivity mass is 0.77, and α uses ⟨√m⟩² = 0.69, over 2 bands. Summed over the polar modes, α is 0.27, and with a mean phonon of 18 meV the length √(ħ/2mω) is 17.7 Å. The polaron is bound by 4.8 meV, and its mass is 0.80. By direction and band, the masses run from about 0.26 to 1.7 or more, so one mass stands for them only roughly. At Γ the valence bands are within 0.05 eV of this edge, which a parabola with that conductivity mass wouldn't be, so the holes' values are rough.", "With so narrow a calculated gap, ε∞ and a light band's mass can be far off, and the polarons' values with them.", "The remaining notes are on the crystal's structure and ground state.", "In r²SCAN, a gap as narrow as this crystal's is often half the real one, or less."]}, "run_times": {"this_property": ["r²SCAN DFPT Γ-point phonons, permittivity and Born charges with their ground state (20 atoms, 5×5×5 k-mesh, further k-points of its own for the field's response): 2.3 min on 16 vCPUs (AMD EPYC).", "r²SCAN single point with band energies, 2 runs (20 atoms, 4×4×4 k-mesh): 20 s (bands at 49 k-points) and 60 s (bands at 197 k-points) on 16 vCPUs (AMD EPYC).", "r²SCAN single point with band energies (20 atoms, 4×4×4 k-mesh, bands at 1 k-point): 34 s on 4 vCPUs (Intel Xeon).", "Together these used 61 vCPU-minutes."]}}